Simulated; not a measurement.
{"formula": "Cs2V2O(PO4)2", "space_group": "P-1", "property": "relaxed structure and formation energy", "method": {"name": "r²SCAN+U (U = 1 eV on V)", "program": "dft", "known_error": "On oxides and halides with a U in our tests, it missed measured formation enthalpies by 0.03 eV per atom and volumes by 1% on average. Its competing phases and elements may have used any of our builds. Put on one zero, their energies agreed within 0.13 meV per atom in nine of ten, but about one magnetic run in fifty ended in another state."}, "notes": ["The hull is built from a list of measured and predicted phases of these elements, in the same method. Most of those were relaxed by a learned potential and then loosely by DFT, which in a few left the potential's cell as it was.", "The energies of the metals with a U, and of O₂, F₂ and Cl₂, each have a shift that is fitted to measured formation enthalpies.", "A label such as O1 counts that element's sites, in the structure's order.", "The formation energy is relative to bcc Cs, V's fitted energy, black P (measured enthalpies usually start from red P or else from white P, which lies higher) and O₂'s fitted energy.", "Our list of phases has no other structure of this formula, so none was compared.", "In our tests on oxides, the gap in r²SCAN with a U missed measured ones by 0.5 eV on average, and was about as often too wide as too narrow.", "r²SCAN+U can choose the wrong magnetic order, or give one to a crystal that really has none."], "caution": "Some of these results are doubtful; see the notes after them.", "structure": {"cell": {"a": 4.945, "b": 7.301, "c": 8.194, "alpha": 96.37, "beta": 106.43, "gamma": 108.22}, "sites": [["Cs", "2i", 0.2176, 0.7992, 0.6447], ["V", "2i", 0.1623, 0.2492, 0.9729], ["P", "2i", 0.3799, 0.6497, 0.2362], ["O", "1a", 0, 0, 0], ["O", "2i", 0.0735, 0.6789, 0.2193], ["O", "2i", 0.309, 0.4226, 0.1991], ["O", "2i", 0.3929, 0.2454, 0.5878], ["O", "2i", 0.4734, 0.7279, 0.0826]], "relaxed_in": "r²SCAN+U (U = 1 eV on V)", "before_relaxation": {"source": "a calculated one from the Open Quantum Materials Database", "space_group": "P-1", "cell": {"a": 4.833, "b": 7.237, "c": 7.969, "alpha": 97.33, "beta": 106.51, "gamma": 107.98}, "sites": [["Cs", "2i", 0.2252, 0.8057, 0.6585], ["V", "2i", 0.1642, 0.2551, 0.9724], ["P", "2i", 0.3821, 0.6538, 0.2494], ["O", "1a", 0, 0, 0], ["O", "2i", 0.0616, 0.6736, 0.2359], ["O", "2i", 0.3245, 0.425, 0.2156], ["O", "2i", 0.3772, 0.2273, 0.5724], ["O", "2i", 0.4518, 0.7252, 0.0813]]}}, "values": {"formation_energy_eV_per_atom": -2.5, "energy_above_hull_meV_per_atom": 52, "band_gap_eV": 2.36, "gap_is_direct": false, "least_direct_gap_eV": 2.38, "density_g_per_cm3": 3.62, "volume_Å3_per_atom": 17.53, "magnetic_order": "antiferromagnetic", "kind_of_order_is_decided_in_this_method": true, "net_moment_μB_per_formula_unit": 0.0, "dimensions_of_bonding": 3, "is_polar": false, "nearest_neighbours_Å": {"P–O": 1.49, "V–O": 1.81, "Cs–O": 2.97}, "neighbours": {"Cs": "11 O at 2.97 to 3.84 Å and 1 V at 3.85 Å [1 more O at 4.07 Å]", "V": "4 O at 1.81 to 1.94 Å [VO₄ tetrahedron, angles 103 to 118°]", "P": "4 O (1 at 1.49, 2 at 1.56 and 1 at 1.57 Å)", "O1": "2 V at 1.81 Å (180° apart) and 4 Cs (2 at 3.69 and 2 at 3.84 Å)", "O2": "1 P at 1.57 Å, 1 V at 1.91 Å (P–O–V 126°) and 2 Cs at 3.31 and 3.76 Å", "O3 and O5": "1 P at 1.56 Å, 1 V at 1.93 to 1.94 Å (P–O–V 126 to 129°) and 2 Cs at 3.28 to 3.61 Å", "O4": "1 P at 1.49 Å and 3 Cs (1 at 2.97, 1 at 3.13 and 1 at 3.22 Å)"}, "shortest_distances_of_other_pairs_Å": {"V–V": 3.62, "Cs–P": 3.76}, "lowest_mixture_of_other_formulas": [{"formula": "CsVP2O7", "space_group": "P2_1/c", "share_of_atoms": 0.489, "formation_energy_eV_per_atom": -2.602, "structure_is_from": "the Materials Project"}, {"formula": "Cs4P2O7", "space_group": "P6_3/mmc", "share_of_atoms": 0.289, "formation_energy_eV_per_atom": -2.492, "structure_is_by_analogy": true}, {"formula": "V2O3", "space_group": "C2/c", "share_of_atoms": 0.222, "formation_energy_eV_per_atom": -2.517, "structure_is_from": "the Materials Project"}], "energy_above_that_mixture_meV_per_atom": 52}, "notes_on_the_results": {"notes": ["DFT reaches this structure both by itself and after a learned potential has taken the relaxation's first steps. No distortion of lower symmetry was looked for, except any that an order of spins or orbitals brings, so the crystal may be unstable against one.", "Through its 4 O, V shares corners with 1 V (V–O–V 180°) and 3 P. Through its 4 O, P shares corners with 3 V. That count leaves out Cs.", "Occupations of the d shells' natural orbitals, out of 1 for each spin, with U = 1 eV on V: V, majority 0.99, 0.98, 0.22, 0.20, 0.18 and minority 0.18 × 2, 0.16, 0.10, 0.08.", "The electrons with a U may settle in several states, and this is the lowest that a search found in this cell.", "The band gap is indirect, from the zone-boundary point k = (0.5, 0, 0) to the zone-boundary point k = (0.5, −0.5, 0). The least direct gap lies at the zone-boundary point k = (0.5, −0.5, 0). Here k is in the reciprocal axes of the conventional cell."]}, "run_times": {"relaxation_and_ground_state": ["The learned potential PET-OMat, first guess at the structure, which DFT may not use (15 atoms): 15 s on 4 vCPUs (AMD EPYC).", "r²SCAN+U single point, 20 runs (spin-polarised): from 5 s (30 atoms, 12 k-points, light settings) to 60 s (15 atoms, 168 k-points) on 16 vCPUs, summing to 6.0 min.", "r²SCAN+U single point, 8 runs (15 atoms, light settings): from 12 s (24 k-points) to 57 s (24 k-points, spin-polarised) on 4 vCPUs (Intel Xeon), summing to 3.5 min.", "r²SCAN+U search for the lowest filling of the orbitals, 3 runs (15 atoms, 12 k-points, spin-polarised, light settings): 19 to 64 s each on 4 vCPUs (Intel Xeon), summing to 2.1 min.", "r²SCAN+U relaxation, 2 runs (15 atoms, spin-polarised): 14 s (24 k-points, 7 steps) and 36 s (45 k-points, 9 steps) on 16 vCPUs (Intel Xeon).", "r²SCAN+U single point with band energies, 2 runs (15 atoms, 168 k-points, spin-polarised): 49 s (bands at 52 k-points) and 58 s (bands at 148 k-points) on 16 vCPUs (Intel Xeon).", "Together these used 2.7 vCPU-hours."]}}